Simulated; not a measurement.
{"step": "CoCp(CO)2* → Co(cyclo[CCHCHCHCH])(CO)2* + H*", "covered_by": "I*, 8 in the cell, or 5.1 a nm²", "abbreviations": {"Cp": "cyclopentadienyl, C5H5"}, "face": "CoSi(100)", "about": "Part of a network of reactions for the thermal atomic layer deposition of CoSi on itself. The slab was cut from the crystal at rev-vdW-DF2's lattice (a = 4.419 Å), and is 7.5 Å thick, with its lowest 50% of atoms held and Co and Si outermost. In rev-vdW-DF2 it had the lowest surface energy, by only 1 to 3%, of 29 endings of 6 low-index faces that aren't polar, each in its smallest cell, at chemical potentials midway between those of the film's equilibria with its two neighbouring solids. In rev-vdW-DF2's tests of this slab with Cl, CO and an adatom, a finer k-mesh than the energies' moved an energy of adsorption by up to 0.008 eV (0.5%), a wider cell (where the site was the same) by 0.005 eV (0.3%), and more held layers by 0.01 eV (0.7%), where the percentages are of those energies' mean size. The clean slab has no moment in rev-vdW-DF2, but r²SCAN+rVV10 has a magnetic state that is 20 meV an atom lower, which isn't used.", "method": "Plane-wave PAW DFT in our DFT code. rev-vdW-DF2 made the structures and vibrations, from starts that learned potentials proposed, and r²SCAN+rVV10, optB88-vdW and RPBE are single points on those structures. optB88-vdW is close kin to rev-vdW-DF2, so their agreement shows little. RPBE has no dispersion, so it binds large fragments too weakly, to the slab and to each other. A star marks what is adsorbed. Energies are electronic, with no zero-point energy unless they say so. PET-MAD ran with D3 dispersion. The slab is Co64Si64, with its lowest 64 atoms held, in a cell of 1.56 nm² by 25 Å, with a dipole correction. Its k-mesh is 2×2 shifted for structures and 2×2 shifted for energies, which are extrapolated from a Gaussian smearing of 0.2 eV. Each energy had a search for lower electronic states. rev-vdW-DF2's also tested for a magnet, and the other methods have spin only where it found one. In a bond or a structure the slab's atoms are marked (s) and the layer's (l), and z is from the slab's highest atom under the layer alone. Atoms count as bonded within 1.22 times the sum of their covalent radii plus 0.1 Å, and hollows of different stacking aren't told apart. Wavenumbers are with the slab held still, so by the reduced mass the stretch of a bond to one of its atoms is too low, by up to about half where that atom is much the lighter. The layer is held still too, so the stretch of a heavy atom's bond to one of its light atoms can be several times too low. The layer's copies are spectators, and whatever the equation names is added to them. Every structure has that same count, which stay whole on the slab but are arranged anew, and its energy is taken against the layer alone, as its own search arranged it, which needn't be the lowest way. What is added can squeeze the spectators into the rest of a small cell, which can cost more than on a wide face at this coverage. Only a metal atom that is added, bare or in a complex, may bond to spectators, and not if one of its ligands is their like. Any other bond to one counts as another species, and so as another step. Whether such a layer would form, or last at a process's temperature, isn't tested here. Each reactant and product is at its lowest found, in a cell of its own with the whole layer. But CoCp(CO)2* was sought by landing the free molecule, so a lower form may lie behind a barrier. A path may pass through such a form, and the values still count from the given one.", "the_layer_alone_in_rev-vdW-DF2": {"copies_by_their_bonds": {"I to 1 Co and 1 Si": 8}}, "search": "The learned potential PET-MAD began 18 scans and 40 guesses with the bonds half made, tried tops in 64 further arrangements of the spectators, and refined the lowest. DFT tried 3 of its lowest paths, and a lower one may exist. Moves between sites, of the spectators too, are taken to be faster than the step.", "known_errors": ["Against 15 barriers of small molecules on Ru, Rh, Ir and NiAl, derived from measurements (three are those of functionals that match molecular beams, one of them RPBE), the mean absolute error was 0.41 eV (46% of the mean size) in rev-vdW-DF2, 0.50 (55%) in r²SCAN+rVV10, 0.35 (39%) in optB88-vdW and 0.16 (18%) in RPBE. On average rev-vdW-DF2 put the 7 from the gas 0.56 eV (77%) too low, the 5 splittings on the surface 0.29 eV (31%) too low and the 3 recombinations 0.28 eV (22%) too high. In rev-vdW-DF2, 29 differences between them of over 0.2 eV (0.87 on average) were 58% off, and 86% had the right sign. So rev-vdW-DF2 missed our pass mark (0.2 eV and 25%, with differences under 50% off and 85% right in sign). RPBE met it. Trends between faces are barely tested. No measured case had a halogen, a precursor or a large ligand, or was on Mo or a silicide.", "In all 26 whole reactions that were checked against tabulated enthalpies (of metal halides, carbonyls and RuO₄), all four methods put the way from the gaseous precursor to the film too far uphill, by a mean 1.6 to 1.9 eV a molecule (47% to 57% of the mean size). Their spread doesn't show this error, and how it's shared among the steps is unknown.", "That check is of clean faces. Among spectators only two values were checked, water's binding among O on Ru and CO's barrier to burning among O on Rh (with 0.44 of a layer, against the measured 0.5), and the mean absolute error was 0.18 eV (20% of the mean size) in rev-vdW-DF2, 0.33 (37%) in r²SCAN+rVV10, 0.18 (21%) in optB88-vdW and 0.27 (30%) in RPBE. These are too few for a pass.", "A lower arrangement may exist. A fragment that is no step's reactant has seldom had such a start.", "Of 161 random states and tops on covered faces, a search twice as long from another seed found one lower by over 0.1 eV for 29 (18%), by 1.12 eV at most, and only a higher one for 25. It found one for 1 of the 2 that had none.", "In 14 random cases with no spin in the narrower cells, VASP's r²SCAN+rVV10 gave the saddles' heights over their two ends within 0.008 eV of this program's on average (1.0% of their mean size), and 0.04 eV at worst."], "outcome": "The top is a saddle that was converged on DFT's forces, with a negative curvature along its mode. DFT relaxations from its two sides gave the structures before and after it. Those could stop at 0.05 eV/Å, so either may be a shelf and no true minimum.", "top_above_the_reactants_eV": {"covered": {"rev-vdW-DF2": 0.7, "r²SCAN+rVV10": 0.61, "optB88-vdW": 0.83, "RPBE": 0.87, "range": "0.26 eV, 35% of their mean size (0.22 eV without RPBE)"}, "clean": {"rev-vdW-DF2": 0.12, "r²SCAN+rVV10": 0.07, "optB88-vdW": 0.24, "RPBE": 0.34}}, "top_above_the_free_molecule_eV": {"covered": {"rev-vdW-DF2": 0.13, "r²SCAN+rVV10": -0.06, "optB88-vdW": 0.22, "RPBE": 2.84, "range": "2.90 eV, 357% of their mean size (0.28 eV without RPBE)", "signs": "differ"}, "clean": {"rev-vdW-DF2": -2.1, "r²SCAN+rVV10": -2.43, "optB88-vdW": -2.03, "RPBE": -0.45}}, "rise_of_the_top_from_the_clean_face_eV": {"rev-vdW-DF2": 2.23, "r²SCAN+rVV10": 2.37, "optB88-vdW": 2.25, "RPBE": 3.3, "range": "1.07 eV, 42% of their mean size (0.14 eV without RPBE)", "signs": "agree"}, "entrance": {"about": "A rough estimate of what it costs to get through the layer. PET-MAD pressed the molecule through the layer onto the slab and lifted it off in several ways, and DFT relaxed only the highest point of the lowest one or two, with the height of its centre held and springs that keep its bonds from stretching far, which can raise it. A point whose layer then moved by over 0.8 Å is passed over, so the easiest way in may be lower. It lay 2.7 Å from the slab. That is no saddle, it includes any rearranging of the layer, and the factor has no entropy. The layer moved by up to 0.4 Å in that relaxation, so a point further in may lie higher.", "above_the_free_molecule_eV": {"rev-vdW-DF2": 1.17, "r²SCAN+rVV10": 1.26, "optB88-vdW": 0.96, "RPBE": 3.05, "range": "2.09 eV, 130% of their mean size (0.30 eV without RPBE)", "signs": "agree"}, "°C": [200, 300, 400], "log10_Boltzmann_factor": {"rev-vdW-DF2": [-12.4, -10.3, -8.7], "r²SCAN+rVV10": [-13.4, -11.1, -9.4], "optB88-vdW": [-10.2, -8.5, -7.2], "RPBE": [-32.5, -26.8, -22.8], "range": [22.3, 18.3, 15.6], "range_without_RPBE": [3.2, 2.6, 2.2]}}, "rates": {"about": "By transition-state theory, at kT/h over the highest in free energy of the top and the two sides, with no tunnelling, diffusion or count of equivalent paths. Where two fragments meet, a constant is per site, and is to be multiplied by both coverages. The adsorbate's atoms vibrate harmonically on a rigid slab, with imaginary modes and those under 50 cm⁻¹ raised to that, which understates the entropy of what is loosely bound. They leave out the layer's own vibrations and the entropy of its arrangements. The products apart have no energy here, so no rise to them is counted.", "°C": [200, 300, 400], "forward": {"rev-vdW-DF2_zero_point_change_to_the_top_eV": -0.17, "rev-vdW-DF2_prefactor_over_the_top_at_300_°C_per_s": "3.8e+12", "log10_rate_constant_per_s": {"rev-vdW-DF2": [6.9, 7.9, 8.7], "r²SCAN+rVV10": [7.9, 8.7, 9.4], "optB88-vdW": [5.5, 6.8, 7.7], "RPBE": [5.0, 6.4, 7.4], "range": [2.9, 2.3, 2.0], "range_without_RPBE": [2.4, 1.9, 1.7]}}, "from_the_gas": {"about": "Of an ideal gas that is trapped at every collision, and then either leaves or takes this step, on 15 sites a nm². It assumes a free way to where the path begins, which may be a ready hole in the layer, so the real chance may be orders of magnitude lower, as by the entrance's factor.", "collisions_per_site_and_s_at_10_Pa": [6000.0, 5500.0, 5000.0], "log10_chance_per_collision_if_the_way_in_is_free": {"rev-vdW-DF2": [-7.1, -7.0, -6.8], "r²SCAN+rVV10": [-5.2, -5.4, -5.4], "optB88-vdW": [-8.1, -7.8, -7.5], "RPBE": [-36.1, -30.9, -27.2], "range": [30.9, 25.5, 21.8], "range_without_RPBE": [2.9, 2.4, 2.1]}}}, "in_rev-vdW-DF2": {"apart": {"CoCp(CO)2*": "Co to 1 Co and 1 Si; C to 1 Co"}, "along_the_path": {"before": {"eV_against_the_top_on_the_structures_mesh": -0.37, "parting_C6–H7_Å": 1.09, "bonded": "Co to 1 Co and 1 Si; C to 1 Co"}, "top": {"eV_against_the_top_on_the_structures_mesh": 0.0, "parting_C6–H7_Å": 1.51, "bonded": "Co to 1 Co and 1 Si; C to 1 Co and 1 Si; H to 1 Co; C to 1 Co"}, "after": {"eV_against_the_top_on_the_structures_mesh": -0.14, "parting_C6–H7_Å": 2.06, "bonded": "Co to 1 Co and 1 Si; C to 1 Co and 1 Si; H to 1 Co and 1 Si; C to 1 Co"}}, "at_the_top": {"bonds_to_the_slab_Å": {"Co1–Si(s)": [2.37], "Co1–Co(s)": [2.55], "C6–Co(s)": [1.97], "C6–Si(s)": [2.26], "H7–Co(s)": [1.51], "C12–Co(s)": [1.84]}, "own_bonds_Å": {"Co1–C2": 2.11, "Co1–C4": 2.13, "C2–C4": 1.41, "Co1–C6": 2.19, "C4–C6": 1.46, "Co1–C8": 2.1, "C6–C8": 1.45, "Co1–C10": 2.05, "C2–C10": 1.43, "C8–C10": 1.43, "Co1–C12": 1.97, "C12–O13": 1.18, "Co1–C14": 1.74, "C14–O15": 1.15}, "bader_charge_e": -0.42, "bader_charges_e": {"Co1": 0.51, "C2": -0.07, "C4": -0.1, "C6": -0.34, "C8": -0.1, "C10": -0.09, "C12": 0.75, "O13": -1.11, "C14": 0.93, "O15": -1.12}, "work_function_eV": {"the_layer_alone": 5.25, "with_it": 4.85}, "wavenumbers_cm-1": "617i 64 81 109 114 145 151 177 217 235 241 329 358 386 409 422 467 501 528 542 563 590 609 798 816 825 833 872 914 987 1024 1044 1098 1156 1268 1328 1382 1387 1816 1850 1992 3116 3127 3134 3149", "to_the_nearest_spectators_Å": ["H7–I(l) 2.55", "H7–I(l) 2.94", "H9–I(l) 3.25"], "structure_Å": "Co1 0.00 0.00 2.15; C2 1.41 -0.02 3.71; H3 1.49 0.75 4.47; C4 2.10 -0.06 2.48; H5 2.81 0.69 2.14; C6 1.73 -1.27 1.74; H7 2.69 -2.38 1.37; C8 0.73 -1.92 2.56; H9 0.21 -2.84 2.29; C10 0.53 -1.16 3.75; H11 -0.16 -1.41 4.55; C12 -0.14 1.93 1.80; O13 -0.07 2.83 2.56; C14 -1.67 0.10 2.63; O15 -2.72 0.27 3.06; Si(s) 0.44 -0.78 -0.05; Co(s) -0.41 1.41 0.06; Co(s) 2.54 -1.74 0.00; I(l) 2.98 -4.53 2.70; I(l) 5.54 -1.95 1.93; I(l) -0.47 -6.01 2.28"}}, "notes": ["In RPBE the reactant lies above the free molecule at this structure, so barriers and rates from that state mean little there."], "run_times": ["a search for a fragment's layers with the learned potential PET-MAD (144 atoms): 2,284 s on 16 vCPUs (AMD EPYC).", "anneals by molecular dynamics, and relaxations with a learned potential, and not DFT (136 atoms): 52 s on one shared H100.", "relaxations with a learned potential, and not DFT (136 atoms): 1 s on one shared H100.", "rev-vdW-DF2 relaxation of a slab in our DFT code, 4 runs (136 atoms): 80 to 215 s each on 16 vCPUs (AMD EPYC, Intel Xeon).", "rev-vdW-DF2 single point on a slab in our DFT code, with a search for lower electronic states, 4 runs (136 to 151 atoms): 43 to 2,213 s each on 16 vCPUs (AMD EPYC).", "a search for a fragment's poses with the learned potential PET-MAD (143 atoms): 3,022 s on 16 vCPUs (AMD EPYC).", "a search for a step's saddles with the learned potential PET-MAD, 2 runs (143 to 151 atoms): 1,720 to 3,350 s each on 16 vCPUs (AMD EPYC, Intel Xeon).", "a search for a fragment's poses among spectators with the learned potential PET-MAD (151 atoms): 1,635 s on 16 vCPUs (Intel Xeon).", "rev-vdW-DF2 search for a saddle and its ends in our DFT code, with the learned potential PET-MAD choosing the steps (151 atoms): 1,657 s on 16 vCPUs (AMD EPYC).", "r²SCAN+rVV10 single point on a slab in our DFT code, with a search for lower electronic states, 2 runs (136 to 151 atoms): 296 to 486 s each on 16 vCPUs (AMD EPYC, Intel Xeon).", "optB88-vdW single point on a slab in our DFT code, with a search for lower electronic states, 2 runs (136 to 151 atoms): 72 to 74 s each on 16 vCPUs (Intel Xeon).", "RPBE single point on a slab in our DFT code, with a search for lower electronic states, 2 runs (136 to 151 atoms): 62 to 168 s each on 16 vCPUs (Intel Xeon).", "rev-vdW-DF2 force constants of an adsorbate by finite differences in our DFT code, 3 runs (151 atoms): 1,003 to 4,164 s each on 16 vCPUs (AMD EPYC, Intel Xeon)."]}